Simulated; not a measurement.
{"formula": "K2TbPuTe4", "space_group": "P2/m", "property": "band gap", "method": {"name": "HSE06, without phonons or spin–orbit coupling", "program": "our DFT code", "known_error": "We have no test on such magnets, and in our tests on four magnetic dioxides of actinides HSE06 missed the measured gap by 0.3 eV on average."}, "notes": ["Whether the gap is direct is judged in the zone of the magnetic cell, which is twice as large as the crystal's primitive cell and folds its bands.", "Real 4f levels can lie within the gap, and absorb light below it.", "HSE06 with spin–orbit coupling isn't set up here for magnets.", "Spin–orbit coupling, which is left out, splits a partly filled f shell, and may change this gap markedly.", "The remaining notes are on the crystal's structure and ground state.", "Tb is calculated as trivalent, with its 4f electrons held in the core, so their moment and levels are left out. Its PAW file is pslibrary's, regenerated with an added f projector that was set by agreement with VASP.", "A partly filled 5f shell has several states in r²SCAN, and a calculation can end in one that is up to 0.1 eV per atom above the lowest, with another gap and another ranking of the magnetic orders.", "The ground state's values with spin–orbit coupling are our DFT code's without it, plus the changes that VASP finds in r²SCAN, since our DFT code can't add it with our PAW files that hold 4f electrons in the core.", "r²SCAN+rVV10 can choose the wrong magnetic order, or give one to a crystal that really has none."], "caution": "The crystal's structure or ground state is in some doubt; see the notes after the results.", "values": {"band_gap_eV": 1.89, "gap_type": "direct", "least_direct_gap_eV": 1.89, "band_gap_with_spin_orbit_eV": null}, "structure": {"cell": {"a": 7.871, "b": 4.513, "c": 8.475, "beta": 107.89}, "sites": [["K", "1a", 0, 0, 0], ["K", "1e", 0.5, 0.5, 0], ["Tb", "1f", 0, 0.5, 0.5], ["Pu", "1g", 0.5, 0, 0.5], ["Te", "2m", 0.2329, 0, 0.7127], ["Te", "2n", 0.2572, 0.5, 0.2861]], "relaxed_in": "r²SCAN+rVV10", "starting_structure": "a calculated one from the Alexandria database"}, "ground_state": {"method": "r²SCAN+rVV10", "program": "our DFT code", "energy_above_hull_meV_per_atom": 0, "band_gap_eV": 0.77, "band_gap_with_spin_orbit_eV": 0.64, "magnetic_order_without_4f_moments": "antiferromagnetic"}, "notes_on_the_results": {"notes": ["The remaining notes are on the crystal's structure and ground state.", "The ground state's moments on plutonium are the spins alone, without the orbital moments that spin–orbit coupling brings. The real moments on plutonium, and their order, may be quite different, or they may vanish.", "The ground state's band edges weren't searched for again with spin–orbit coupling, so its gap with that may be too wide."]}, "run_times": {"this_property": ["Our DFT code, HSE06 single point with band energies (16 atoms, 16 k-points, bands at 6 k-points, spin-polarised): 11 min on 16 vCPUs (AMD EPYC).", "Our DFT code, HSE06 single point with band energies (16 atoms, 16 k-points, bands at 6 k-points, spin-polarised): 6.5 min on 32 vCPUs (AMD EPYC).", "Our DFT code, PBEsol+U single point, 2 runs (16 atoms, 9 k-points, spin-polarised): 11 to 30 s each on 4 vCPUs (AMD EPYC).", "Our DFT code, PBEsol+U search for the lowest filling of the orbitals (16 atoms, 9 k-points, spin-polarised, light settings): 56 s on 4 vCPUs (AMD EPYC).", "Together these used 6.5 vCPU-hours."]}}